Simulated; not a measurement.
{"title": "Diffusion of Li through MoP, by Mo vacancies", "series": ["Guests in MoP, on the Mo site", "Li in conducting borides, oxides and phosphides, on a metal's site"], "method": "Plane-wave PAW DFT in our DFT code, in a neutral periodic cell of the ideal crystal, of fixed size, at 0 K, with no zero-point energy or spin–orbit coupling. The learned potential PET-OMat-S 1.0 proposed starting structures, and gives none of the values. r²SCAN relaxed them with quicker settings: a 2×2×2 k-mesh, a smearing of 0.2 eV, coarser grids, larger cores for a host's late metals, and plane waves that fade out around 390 eV. r²SCAN's energies are single points at those structures, on a 5×5×5 mesh (interpolated from a coarser one) with that cutoff at 450 eV and a search for lower electronic and magnetic states, and are extrapolated from a smearing of 0.1 eV to none. PBEsol, RPBE and optB86b-vdW gave single points on the coarse mesh, with spin only where r²SCAN has moments and with those structures stretched to each one's own lattice, and take r²SCAN's correction for the mesh.", "search": "The potential found 8 forms and tried 61 paths between them. r²SCAN then made 9 relaxations, screened the saddles that could matter by single points, and made 6 climbing-image elastic bands, from bent starts. No saddle's vibrations were calculated. The search allows one vacancy, within 5.8 Å of the guest, and at most one host atom on a wrong site, so it leaves out clusters of vacancies. This is diffusion through the perfect lattice, while in a real film grain boundaries are often much faster.", "definitions": "The migration barrier is the highest saddle of the lowest path found on which the guest can travel without end, over the defect's lowest form. The pair has to travel as a whole, so the vacancy must also get round the guest, or leave it and come back. A binding energy is positive where the two attract. The activation energies are the highest saddle over the lone guest on its site, with and without the cost of making the vacancy, and hold at low temperature while few guests are paired. But where a vacancy costs less than the binding energy, most guests on these sites are paired in equilibrium, so the one with equilibrium vacancies counts from the pair, and equals the migration barrier. Clusters aren't allowed for. A guest that prefers another sort of site has to pay that difference too. A removed host atom goes to a reservoir at either of two limits. Each is where the host meets that pure element (body-centred cubic Mo; black P) or, if that comes first, where the other element's vacancies cost nothing. Each method has its own limits, which are named as in r²SCAN. These are outer bounds, which ignore antisites, the host's other compounds and any that the guest would form. A relaxation volume is by how much the defect would swell the crystal at a fixed shape (which the bulk modulus also assumes), and directions are on the conventional cell's three axes.", "known_errors": "Against measurements, the main method's activation energies with equilibrium vacancies, taken at a pure element's chemical potential or midway between the two and not at these records' narrower limits, were 51% off on average (2.25 eV, and at worst 101% too high, for Mo in MoSi₂) for 10 cases in TiC, ZrC, NbC, NiAl, MoSi₂, TiSi₂, CoSi₂ and TiN, and 9 were too high. That misses our mark for the values. The other functionals erred alike. The cell's size and the search's limits explain a part. The rest, which wasn't tested, is probably that real samples are off stoichiometry, and diffuse by clusters of defects or along boundaries. So diffusion in a real film may be many decades faster. The barrier wasn't checked apart from the other terms. In tests, a final mesh 1.6 times as dense moved 9 barriers by 0.01 eV on average (0.4% of their size, and 0.03 eV at most), and 21 vacancies' formation energies by 0.03 eV on average (1.4% of their size, and 0.13 eV at most). Cells of twice the size moved 14 barriers by 0.09 eV on average (3.0% of their size, and 0.39 eV at most), and 12 vacancies' formation energies by 0.07 eV on average (2.3% of their size, and 0.29 eV at most). VASP in our DFT code's place moved 7 barriers by 0.01 eV on average (0.3% of their size, and 0.02 eV at most), and 4 vacancies' formation energies by 0.01 eV on average (0.3% of their size, and 0.02 eV at most). The search can miss a lower path or form. Of 53 routes that a test searched again, twice as hard and with other potentials, 4 ended with a saddle or a resting form over 0.1 eV lower, and 2 with one that much higher, by up to 23% of the barrier. Binding energies are less sure in proportion. The denser mesh moved 7 of them by 0.03 eV on average (9% of their size, and 0.06 eV at most), and the larger cells moved 10 by 0.04 eV (10%, and 0.14 eV at most).", "doubts": ["Some of these results are doubtful; see the notes after them."], "host": {"name": "MoP", "structure": "WC type", "space_group": "P-6m2 (187)", "r²SCAN lattice constants, Å": [3.236, 3.236, 3.181], "r²SCAN bulk modulus, GPa": 233, "supercell": "128 sites, at least 12.73 Å from their images", "formation energy, eV per atom": {"r²SCAN": -0.71, "PBEsol": -0.76, "RPBE": -0.63, "optB86b-vdW": -0.69}, "r²SCAN mean Bader charges, e": {"Mo": 0.81, "P": -0.81}, "r²SCAN chemical potentials, in eV from the pure elements'": {"Mo-rich": {"Mo": 0.0, "P": -1.41}, "P-rich": {"Mo": -1.41, "P": 0.0}}}, "values": {"migration barrier, eV": {"r²SCAN": 3.85, "PBEsol": 4.06, "RPBE": 3.73, "optB86b-vdW": 3.89}, "vacancy's formation energy, eV": {"against pure Mo": {"r²SCAN": 2.31, "PBEsol": 2.41, "RPBE": 2.08, "optB86b-vdW": 2.24}, "Mo-rich": {"r²SCAN": 2.31, "PBEsol": 2.41, "RPBE": 2.08, "optB86b-vdW": 2.24}, "P-rich": {"r²SCAN": 0.9, "PBEsol": 0.88, "RPBE": 0.82, "optB86b-vdW": 0.87}}, "activation energy with equilibrium vacancies, eV": {"Mo-rich": {"r²SCAN": 6.03, "PBEsol": 6.37, "RPBE": 5.68, "optB86b-vdW": 6.02}, "P-rich": {"r²SCAN": 4.61, "PBEsol": 4.84, "RPBE": 4.42, "optB86b-vdW": 4.64}}, "binding energy of the lowest pair, eV": {"r²SCAN": 0.13, "PBEsol": 0.1, "RPBE": 0.13, "optB86b-vdW": 0.11}, "activation energy at a fixed concentration of vacancies, eV": {"r²SCAN": 3.72, "PBEsol": 3.96, "RPBE": 3.6, "optB86b-vdW": 3.78}, "r²SCAN binding energy of a pair 5.6 Å apart, partly with the quicker settings, eV": 0.0, "the path's highest hop that moves the guest": {"in which": "the guest moves 3.14 Å", "its top over the lowest pair, eV": {"r²SCAN": 0.64, "PBEsol": 0.7, "RPBE": 0.62, "optB86b-vdW": 0.66}}, "directions": "That barrier is for travel within the (0 0 1) plane or any equivalent. A vacancy that goes further than 5.8 Å from the guest wasn't tried, and might open more directions at that barrier.", "migration barrier in all three dimensions (an upper bound), eV": {"r²SCAN": 5.26, "PBEsol": 5.55, "RPBE": 5.0, "optB86b-vdW": 5.32}, "agreement": "r²SCAN, PBEsol, RPBE and optB86b-vdW put the migration barrier from 3.73 to 4.06 eV, a spread of 9% of r²SCAN's value."}, "rates": {"about": "Each is log₁₀ of a rate in s⁻¹, as ν exp(−E/kT) with that functional's energy. ν is 8.3 THz, the frequency in a sine-shaped well of the limiting hop's r²SCAN height, length and mass. That leaves out the entropy and the number of equivalent hops, which can add two or more decades, and an error of 0.1 eV is 0.75 decades at 400 °C.", "one pair's passages over the highest saddle": {"100 °C": {"r²SCAN": -39.1, "PBEsol": -41.9, "RPBE": -37.4, "optB86b-vdW": -39.7}, "400 °C": {"r²SCAN": -15.9, "PBEsol": -17.4, "RPBE": -15.0, "optB86b-vdW": -16.2}, "800 °C": {"r²SCAN": -5.2, "PBEsol": -6.1, "RPBE": -4.6, "optB86b-vdW": -5.4}}}, "the lowest form, in r²SCAN": {"form": "The guest is on a site of Mo, 0.08 Å from its centre. Empty site: Mo (3.2 Å from the guest).", "guest's nearest atoms' distances, Å": {"P": [2.49, 2.49, 2.5, 2.5, 2.51, 2.51], "Mo": [3.16, 3.16, 3.16, 3.21]}, "guest's Bader charge, e": 0.86, "guest's Bader volume, Å³": 3.1, "guest's moment, μB": 0.0, "relaxation volume, Å³": -0.5, "atoms around the guest (x y z from it, Å)": "P -1.67 -0.87 -1.63; P -1.67 -0.87 1.63; P 1.62 -0.92 -1.67; P 1.62 -0.92 1.67; P -0.02 1.93 1.61; P -0.02 1.93 -1.61; Mo 1.58 -2.74 0.00; Mo -0.04 0.05 3.16; Mo -0.04 0.05 -3.16; Mo -1.68 -2.73 0.00; Mo -3.31 0.06 0.00; Mo 1.57 2.91 0.00; Mo -1.66 2.88 0.00"}, "the highest saddle, in r²SCAN": {"on a hop in which": "an atom of Mo moves 1.68 Å", "that atom's nearest atoms' distances, Å": {"P": [2.29, 2.29, 2.54, 2.55, 2.93, 2.94], "Mo": [2.65]}, "guest's nearest atoms' distances, Å": {"P": [2.49, 2.49, 2.5, 2.5, 2.51, 2.51], "Mo": [3.16, 3.17, 3.18, 3.21]}, "guest's Bader charge, e": 0.86, "guest's Bader volume, Å³": 3.1, "guest's moment, μB": 0.0, "relaxation volume, Å³": 6.3, "atoms around the guest (x y z from it, Å)": "P -1.59 -1.00 -1.64; P -1.59 -1.00 1.64; P 0.01 1.86 1.68; P 0.01 1.86 -1.68; P 1.63 -1.02 -1.61; P 1.63 -1.02 1.61; Mo -1.60 2.73 0.00; Mo 0.02 -0.07 -3.17; Mo 0.02 -0.07 3.17; Mo -3.21 -0.08 0.00; Mo -1.59 -2.86 0.00; Mo 3.27 -0.17 0.00; Mo 1.65 -2.90 0.00"}, "path": {"about": "Energies here are r²SCAN's with the quicker settings, over form A, which is the lowest with the final ones. These hops can be repeated without end, and each round advances the guest by 2.8 Å along [1 -1 0] on average.", "forms": {"A": {"energy, eV": 0.0, "form": "The guest is on a site of Mo, 0.08 Å from its centre. Empty site: Mo (3.2 Å from the guest)."}, "B": {"energy, eV": 3.61, "form": "The guest is on a site of Mo, 0.07 Å from its centre. Empty or shared sites: Mo (3.2 Å from the guest), Mo (5.6 Å from the guest). An atom of Mo (4.5 Å from the guest) lies off the sites, 2.27 Å from an atom of P."}, "C": {"energy, eV": 0.15, "form": "The guest is on a site of Mo, 0.0 Å from its centre. Empty site: Mo (5.6 Å from the guest)."}}, "hops": [{"from": "A", "to": "B", "in which": "an atom of Mo moves 1.68 Å", "top, eV": 3.86}, {"from": "B", "to": "C", "in which": "an atom of Mo moves 1.65 Å", "top, eV": 3.83}, {"from": "C", "to": "B", "in which": "an atom of Mo moves 1.65 Å", "top, eV": 3.83}, {"from": "B", "to": "A", "in which": "an atom of Mo moves 1.68 Å", "top, eV": 3.86}, {"from": "A", "to": "A", "in which": "an atom of Mo moves 3.24 Å", "top, eV": 3.8}, {"from": "A", "to": "A", "in which": "the guest moves 3.14 Å", "top, eV": 0.65}]}, "notes_on_the_results": {"doubts": ["The final run for the highest saddle fell 0.11 eV into another electronic or magnetic state, and the atoms weren't relaxed again.", "With the final settings the highest saddle has forces of up to 1.00 eV/Å, so its energy may be a little high.", "The final run for another saddle fell 0.09 eV into another electronic or magnetic state, and the atoms weren't relaxed again."]}, "run_times": ["r²SCAN relaxation of the perfect supercell, in our DFT code (128 atoms): 72 s on 16 vCPUs (AMD EPYC).", "r²SCAN single points at the full cutoff, on the fine mesh with a search for lower electronic states, and on the coarse mesh, in our DFT code (128 atoms): 1,116 s on 16 vCPUs (Intel Xeon).", "single points in PBEsol, RPBE, optB86b-vdW, in our DFT code, 2 runs (127 to 128 atoms): 131 to 164 s each on 8 vCPUs (AMD EPYC).", "relaxations of a reference crystal or molecule in each functional, in our DFT code, 8 runs (1 to 8 atoms): 5 to 62 s each on 8 vCPUs (AMD EPYC, Intel Xeon).", "a search for forms and paths with the learned potential PET-OMat-S 1.0, which only proposes structures (127 atoms): 524 s on 8 vCPUs (AMD EPYC).", "a stretch of the search for the lowest path, which is many r²SCAN relaxations and elastic bands, in our DFT code (127 atoms): 170 s on one H100.", "r²SCAN single points at the full cutoff, on the fine mesh with a search for lower electronic states, and on the coarse mesh, in our DFT code, 7 runs (127 to 128 atoms): 37 to 59 s each on one H100.", "single points in PBEsol, RPBE, optB86b-vdW, in our DFT code, 2 runs (127 to 128 atoms): 11 to 119 s each on one H100.", "a search for single sites' forms with the learned potential PET-OMat-S 1.0, which only proposes structures, 2 runs (127 to 128 atoms): 45 to 412 s each on 4 vCPUs (AMD EPYC).", "r²SCAN relaxations of one site, in our DFT code, 2 runs (127 to 128 atoms): 73 to 109 s each on 8 vCPUs (AMD EPYC, AMD EPYC 9755).", "r²SCAN single points at the full cutoff, on the fine mesh with a search for lower electronic states, and on the coarse mesh, in our DFT code (127 atoms): 407 s on 32 vCPUs (AMD EPYC)."]}